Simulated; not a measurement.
{"formula": "Y2OI3", "space_group": "C2/m", "property": "spin–orbit splittings at the band edges", "method": {"name": "r²SCAN with spin–orbit coupling", "program": "dft", "known_error": "In our tests on 11 semiconductors with no atom heavier than tellurium, r²SCAN's split-off energies were typically 5% under the measured ones (in Carrier and Wei, arXiv:cond-mat/0403409), while its gaps are usually too narrow, and its spin splittings have had only one test against measurement (Sakano et al., arXiv:1205.3005)."}, "notes": ["The bands, and so the gap, were made self-consistent with spin–orbit coupling, with no atom moved.", "The crystal has an inversion, which with time reversal keeps every level twofold, so no band's spins are split.", "Coordinates of k are in the reciprocal axes of the conventional cell."], "caution": "The crystal's structure or ground state is in some doubt; see the notes after the results.", "values": {"r²SCAN_gap_without_the_coupling_eV": 0.58, "r²SCAN_gap_with_the_coupling_eV": 0.58, "valence_top_at": "zone-boundary point k = (0.5, 0.5, 0)", "conduction_bottom_at": "zone-boundary point k = (0, 0, 0.5)", "valence_spin_splitting_meV": 0, "valence_spin_splitting_coefficient_α_eV_Å": 0, "conduction_spin_splitting_meV": 0, "conduction_spin_splitting_coefficient_α_eV_Å": 0}, "structure": {"cell": {"a": 18.897, "b": 4.033, "c": 10.915, "beta": 110.52}, "sites": [["Y", "4i", 0.0768, 0, 0.4668], ["Y", "4i", 0.4229, 0, 0.2556], ["O", "4i", 0.0466, 0, 0.6462], ["I", "4i", 0.1447, 0, 0.9682], ["I", "4i", 0.295, 0, 0.3677], ["I", "4i", 0.4175, 0, 0.7532]], "relaxed_in": "r²SCAN+rVV10", "starting_structure": "a calculated one from the Alexandria database"}, "ground_state": {"method": "r²SCAN+rVV10", "program": "dft", "energy_above_hull_meV_per_atom": 42, "magnetic_order": "none"}, "notes_on_the_results": {"notes": ["Without the coupling, neither edge is a threefold level that lies clear of the other bands, so no split-off energy is given.", "The remaining notes are on the crystal's structure and ground state.", "At its size, the gap in r²SCAN+rVV10 is typically 20 to 40% too narrow, by our tests, and can be under half the real one."]}, "run_times": {"this_property": ["r²SCAN single point, 2 runs (12 atoms): 19 s (24 k-points) and 36 s (108 k-points) on 4 vCPUs (Intel Xeon).", "r²SCAN single point with band energies, 2 runs (12 atoms, 60 k-points): 7 s (bands at 28 k-points) and 11 s (bands at 116 k-points) on 16 vCPUs (AMD EPYC).", "r²SCAN single point with band energies (12 atoms, 60 k-points, bands at 15 k-points): 27 s on 4 vCPUs (Intel Xeon).", "r²SCAN+SOC single point with band energies (12 atoms, 60 k-points, with a search for the band edges over many further k-points): 17 s on 16 vCPUs (AMD EPYC).", "Together these used 15 vCPU-minutes."]}}